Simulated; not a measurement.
{"formula": "Rb2PdH4", "space_group": "P4_2/mnm", "property": "large polarons", "method": {"name": "r²SCAN, by Fröhlich's model and Feynman's solution of it, from the band masses, the Born charges and the vibrations at Γ", "program": "dft", "known_error": "In our tests on six simple semiconductors and halides, the electrons' coupling lay within 20% of the value that follows from measurements in five (listed by Devreese, arXiv:cond-mat/0004497) and was half of it in CuCl (whose measured phonon we took from memory), and holes, edges of d or f bands and compounds of Pb, Bi or Po weren't tested."}, "notes": ["Masses are in electron masses, at the polar phonons' energy from each band edge, and α is the Fröhlich coupling. The model leaves out short-range forces, which can trap a carrier whatever its α.", "Here k is in the reciprocal vectors of the cell that is given.", "The remaining notes are on the crystal's structure and ground state.", "The gap in r²SCAN is typically 20 to 30% too narrow, by our tests."], "values": {"electron_frohlich_coupling": 5.05, "electron_polaron_binding_meV": 127, "electron_polaron_mass_m_e": null, "hole_frohlich_coupling": null, "hole_polaron_binding_meV": null, "hole_polaron_mass_m_e": null, "mean_longitudinal_polar_phonon_meV": 23}, "structure": {"cell": {"a": 5.867, "c": 8.57}, "sites": [["Rb", "4d", 0, 0.5, 0.25], ["Pd", "2a", 0, 0, 0], ["H", "4e", 0, 0, 0.1921], ["H", "4f", 0.1987, 0.1987, 0]], "relaxed_in": "r²SCAN", "starting_structure": "a measured one, of the deuterated compound, from the Crystallography Open Database"}, "ground_state": {"method": "r²SCAN", "program": "dft", "energy_above_hull_meV_per_atom": 0, "magnetic_order": "none"}, "notes_on_the_results": {"notes": ["ε∞ is 2.70 and ε₀ is 5.49, and 1/ε∞ − 1/ε₀, as a mean over directions, is 0.188. The longitudinal polar modes that screen most lie between 15 and 192 meV. One mean stands for them only roughly.", "Electrons, at Γ: the conductivity mass is 0.96, and α uses ⟨√m⟩² = 1.0. Summed over the polar modes, α is 5.05, and with a mean phonon of 23 meV the length √(ħ/2mω) is 12.5 Å. The polaron is bound by 127 meV, and its mass is 5.0. With the band's anisotropy, the coupling is taken to add to the polaron's mass as α = 5.55 would in a round band. The polaron's mass counts as no value, since at so strong a coupling it rises steeply with any error in α, and the carrier may trap itself.", "Holes, at A: the conductivity mass is 14, and α uses ⟨√m⟩² = 20, over 2 bands. Summed over the polar modes, α is 22.53, and with a mean phonon of 24 meV the length √(ħ/2mω) is 2.8 Å. The polaron is bound by 1340 meV, and its mass is 710000. With the band's anisotropy, the coupling is taken to add to the polaron's mass as α = 40.63 would in a round band. The bands' mixing, which is left out, would make the polaron heavier. By direction and band, the masses run from about 4.8 to 320 or more, so one mass stands for them only roughly. The polaron's binding and mass are unsure, since so strongly coupled a carrier may well trap itself and hop, which a large polaron's model doesn't describe. None of these numbers for the holes counts as a value, since in r²SCAN another valley at a point near k = (0.33, 0.33, 0), or a flat stretch of the band, lies within 0.05 eV of their edge, and the model leaves that out."]}, "run_times": {"this_property": ["r²SCAN DFPT Γ-point phonons, permittivity and Born charges with their ground state (14 atoms, 36 k-points, further k-points of its own for the field's response): 20 s on 16 vCPUs (AMD EPYC).", "r²SCAN single point with band energies, 4 runs (14 atoms, 36 k-points): from 9 s (bands at 12 k-points) to 17 s (bands at 49 k-points) on 4 vCPUs (AMD EPYC), summing to 51 s.", "Together these used 8.7 vCPU-minutes."]}}